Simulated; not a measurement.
{"title": "The residual resistivity of ZrN (rock salt) with C on sites of N, 2.9 for each 100 of all its sites, which is 6% of its N sites", "composition, at.%": {"Zr": 50.0, "N": 47.1, "C": 2.9}, "the perfect crystal": "ZrN (rock salt), Fm-3m (225)", "series": ["The residual resistivity of ZrN (rock salt) with C on sites of N", "The residual resistivity of ZrN (rock salt) with defects, about 3 for each 100 of all the crystal's sites", "The residual resistivity of nitrides with C on sites of N, about 3 for each 100 of all the crystal's sites"], "method": "The Kubo–Greenwood formula, summed by our own script on the levels and velocities of plane-wave PAW DFT in VASP 6.6.1, in r²SCAN, PBEsol and LDA, all on structures that PBEsol relaxed at 520 eV on 2×2×2 k-points. Each method has one self-consistent run on each cell, on 8 other inequivalent k-points, at 400 eV, with a Gaussian smearing of 0.1 eV and the PBE PAW datasets C, N and Zr_sv. The runs have no spin, and no moments were tried. A periodic cell conducts perfectly by itself, so each one's conductivity, as a mean over directions, was summed with an added scattering rate η of 0.1 to 0.5 eV (a Lorentzian's half width), and fitted to 1/(ρ + aη) + cη. The result is the cells' mean ρ, and the extrapolation is our own. The atoms are at rest, so it leaves out phonons, as well as grain boundaries, surfaces, spin–orbit coupling and localisation beyond the cell.", "structures found by": "Three supercells of different shapes each had 104 Zr and 104 N sites. In each, 6 random N atoms were replaced by C. Each cell was shaken and relaxed on the learned potential PET-MAD, and PBEsol then relaxed its atoms and its cell. The disorder is frozen in, and wasn't annealed. We didn't calculate whether the crystal would hold so much, or would hold it in this form, so a real film may instead have other defects, clusters or a second phase.", "our tests": "We compared about 680 of our results with about 3 defects for each 100 sites, in PBEsol, with the dilute limit by another method and program, which they needn't match exactly. In hosts with ample carriers, about 530 defects with no spin gave a median of 0.99 times that limit, with four fifths between 0.78 and 1.22 times, and all between 0.3 and 2.5. Another 70 weak scatterers, whose limit is under 5 µΩ·cm, gave 0.8 to 2.3 times, and 34 that were run with spin 0.2 to 1.9. In semimetals and other hosts with few carriers, 46 gave 0.1 to 3.3 times. That leaves out the cases that we call unresolved and ten whose guests lay in another place, and no larger amount was compared. The functionals share these errors, so their spread is no bound on them.", "lab check": "This method narrowly passed its lab check on crystals. r²SCAN (or PBEsol, for three with moments) was off by a factor of 1.32 on average, where our limit for passing is 1.35, against the measured residual resistivities of 21 crystals with 2 to 26% of vacancies or solutes. It gave 0.6 to 1.3 times the measured value, but 3.5 times for one nitride whose perfect crystal is unstable. It put in the right order all ten pairs that differ only in amount, and whose measured values differ by over 20%. None had interstitials or exchanged atoms, and none was of NiAl, TiN, Ru, Mo, Rh or Ir.", "results": {"r²SCAN": {"the residual resistivity, in µΩ·cm": 2.0, "the same from each cell alone, µΩ·cm": [1.9, 2.2, 1.8], "the same from η of 0.2 to 0.6 eV, µΩ·cm": 2.1, "the same for the perfect crystal, which should give zero, µΩ·cm": 0.1, "states at the Fermi level, per eV and atom": 0.34, "the perfect crystal's states there": 0.31}, "PBEsol": {"the residual resistivity, in µΩ·cm": 1.9, "the same from each cell alone, µΩ·cm": [1.8, 2.1, 1.8], "the same from η of 0.2 to 0.6 eV, µΩ·cm": 2.1, "the same for the perfect crystal, which should give zero, µΩ·cm": 0.1, "states at the Fermi level, per eV and atom": 0.35, "the perfect crystal's states there": 0.32}, "LDA": {"the residual resistivity, in µΩ·cm": 1.9, "the same from each cell alone, µΩ·cm": [1.8, 2.1, 1.8], "the same from η of 0.2 to 0.6 eV, µΩ·cm": 2.1, "the same for the perfect crystal, which should give zero, µΩ·cm": 0.1, "states at the Fermi level, per eV and atom": 0.35, "the perfect crystal's states there": 0.32}}, "the methods' range, as % of their mean": 5, "the resistivity over the number of defects for each 100 of all the sites, µΩ·cm": {"r²SCAN": 0.69, "PBEsol": 0.66, "LDA": 0.66}, "each element's rough share of the states at the Fermi level within the atoms' spheres, in r²SCAN, %": {"Zr": 82, "N": 17, "C": 1}, "the relaxed cells, in PBEsol": {"density, g/cm³": 7.36, "the perfect crystal's density, g/cm³": 7.4, "swelling over the perfect crystal with as many sites, % by volume (unsure by 0.5 points or more)": 0.4, "the largest principal strain of any cell against the perfect crystal, at equal volumes, % (unsure by up to 2 points)": 0.3, "rms move of the atoms from their sites, Å": 0.01, "shortest and typical distance from an atom of the first element to the nearest of the second, Å": {"C–C": [3.24, 4.86], "C–N": [3.21, 3.22], "C–Zr": [2.26, 2.27], "N–N": [3.19, 3.21], "N–Zr": [2.26, 2.27], "Zr–Zr": [3.2, 3.21]}}, "the first cell": {"vectors, Å": [[6.842, -9.126, 6.851], [-11.388, -6.826, 0.008], [4.57, -6.837, -11.417]], "atoms, Å": [["C", 0.02, -15.95, -4.56], ["C", -2.26, -11.39, -6.85], ["C", 2.29, -13.68, 0.0], ["C", 2.29, -4.56, -4.56], ["C", 4.56, -6.84, 0.0], ["C", 2.31, -18.24, -4.56], ["N", -2.28, -18.24, -4.56], ["N", -2.26, -9.1, -9.13], ["N", 6.85, -15.96, -2.28], ["N", 9.13, -13.68, -2.29], ["N", 0.01, -18.24, -2.26], ["N", 2.3, -11.4, -6.85], ["N", 4.57, -9.12, -6.85], ["N", -4.55, -13.68, -6.84], ["N", 2.3, -13.66, -4.57], ["N", 4.56, -11.4, -4.56], ["N", -4.55, -15.94, -4.56], ["N", 2.3, -15.96, -2.27], ["N", 4.58, -13.68, -2.28], ["N", 6.85, -11.4, -2.28], ["N", -2.27, -15.95, -2.27], ["N", -4.55, -9.11, -6.83], ["N", 4.58, -15.96, 0.0], ["N", 6.85, -13.68, -0.01], ["N", -2.26, -18.22, 0.0], ["N", 0.02, -9.1, -6.85], ["N", 2.29, -6.84, -6.86], ["N", -6.82, -11.39, -6.86], ["N", -2.27, -13.67, -4.55], ["N", 0.03, -11.39, -4.55], ["N", 2.28, -9.12, -4.56], ["N", 4.57, -6.85, -4.58], ["N", -4.54, -11.39, -4.55], ["N", 0.01, -13.67, -2.28], ["N", 2.29, -11.39, -2.29], ["N", 4.56, -9.12, -2.29], ["N", -4.54, -13.67, -2.29], ["N", 0.01, -15.96, 0.02], ["N", 4.58, -11.4, 0.0], ["N", -4.54, -15.96, 0.01], ["N", -4.55, -6.84, -4.55], ["N", 4.57, -13.68, 2.3], ["N", 6.84, -11.4, 2.29], ["N", -2.27, -15.94, 2.29], ["N", -2.27, -9.1, -4.55], ["N", 0.0, -6.84, -4.56], ["N", -6.82, -9.1, -4.56], ["N", -2.26, -11.39, -2.27], ["N", 0.01, -9.11, -2.28], ["N", 2.28, -6.84, -2.28], ["N", -6.82, -11.38, -2.28], ["N", -2.27, -13.67, 0.0], ["N", 0.01, -11.39, 0.0], ["N", 2.28, -9.11, 0.0], ["N", -4.54, -11.38, 0.0], ["N", 0.0, -13.67, 2.29], ["N", 2.29, -11.39, 2.3], ["N", 4.57, -9.13, 2.29], ["N", -4.54, -13.67, 2.3], ["N", -6.83, -6.83, -2.27], ["N", 2.29, -13.68, 4.58], ["N", 4.57, -11.4, 4.57], ["N", -4.54, -15.95, 4.57], ["N", -4.55, -9.11, -2.28], ["N", -2.27, -6.83, -2.28], ["N", 0.0, -4.56, -2.28], ["N", -9.11, -9.1, -2.27], ["N", -2.27, -9.12, 0.0], ["N", 0.0, -6.83, 0.0], ["N", 2.28, -4.55, 0.01], ["N", -6.83, -9.1, 0.01], ["N", -2.27, -11.39, 2.28], ["N", 0.01, -9.12, 2.29], ["N", 2.28, -6.84, 2.29], ["N", -6.83, -11.38, 2.31], ["N", -2.27, -13.68, 4.56], ["N", 0.02, -11.4, 4.56], ["N", 2.29, -9.12, 4.57], ["N", 4.56, -6.85, 4.57], ["N", 0.01, -18.24, -6.86], ["N", -6.83, -4.55, 0.0], ["N", 6.87, -18.24, -4.56], ["N", 9.14, -15.96, -4.56], ["N", 0.02, -20.53, -4.56], ["N", -4.56, -6.83, 0.01], ["N", -2.27, -4.56, 0.01], ["N", 0.01, -2.29, 0.0], ["N", -9.11, -6.84, 0.01], ["N", -4.55, -9.11, 2.28], ["N", -2.28, -6.84, 2.29], ["N", 0.01, -4.56, 2.29], ["N", -4.53, -15.95, -9.12], ["N", 2.3, -15.94, -6.86], ["N", 4.58, -13.68, -6.85], ["N", 6.86, -11.4, -6.84], ["N", -2.26, -15.96, -6.85], ["N", 4.59, -15.95, -4.56], ["N", 6.85, -13.68, -4.56], ["N", -2.26, -13.68, -9.13], ["N", 0.02, -11.39, -9.13], ["N", 2.29, -9.12, -9.13], ["N", 4.57, -6.84, -9.14], ["N", -4.55, -11.4, -9.12], ["N", 0.03, -13.67, -6.85], ["Zr", 6.85, -13.68, -6.84], ["Zr", 2.3, -20.51, -4.56], ["Zr", 4.57, -18.23, -4.57], ["Zr", 6.87, -15.96, -4.56], ["Zr", 9.13, -13.69, -4.57], ["Zr", 0.02, -13.67, -9.13], ["Zr", 2.3, -11.39, -9.13], ["Zr", 4.57, -9.12, -9.13], ["Zr", -2.26, -18.24, -6.83], ["Zr", 0.02, -15.96, -6.83], ["Zr", 2.3, -13.67, -6.85], ["Zr", 4.58, -11.4, -6.85], ["Zr", 0.03, -18.23, -4.56], ["Zr", 2.29, -15.96, -4.57], ["Zr", 4.58, -13.67, -4.57], ["Zr", 6.83, -11.4, -4.56], ["Zr", 0.02, -20.52, -2.28], ["Zr", 2.3, -18.24, -2.29], ["Zr", 4.58, -15.95, -2.28], ["Zr", 6.86, -13.68, -2.29], ["Zr", -4.54, -13.67, -9.12], ["Zr", -2.26, -11.39, -9.12], ["Zr", 0.02, -9.11, -9.13], ["Zr", 2.29, -6.84, -9.14], ["Zr", -4.54, -15.95, -6.84], ["Zr", -2.26, -13.66, -6.84], ["Zr", 0.01, -11.39, -6.85], ["Zr", 2.3, -9.12, -6.85], ["Zr", 4.56, -6.84, -6.86], ["Zr", -2.26, -15.96, -4.56], ["Zr", 0.02, -13.68, -4.57], ["Zr", 2.3, -11.39, -4.57], ["Zr", 4.56, -9.12, -4.57], ["Zr", -2.27, -18.23, -2.28], ["Zr", 0.02, -15.95, -2.29], ["Zr", 2.29, -13.67, -2.27], ["Zr", 4.57, -11.41, -2.28], ["Zr", 0.02, -18.24, 0.02], ["Zr", 2.29, -15.95, 0.01], ["Zr", 4.56, -13.68, 0.01], ["Zr", 6.85, -11.41, 0.0], ["Zr", -4.53, -11.4, -6.83], ["Zr", -2.27, -9.12, -6.84], ["Zr", 0.01, -6.83, -6.85], ["Zr", 2.29, -4.56, -6.84], ["Zr", -4.54, -13.67, -4.57], ["Zr", -2.26, -11.39, -4.57], ["Zr", 0.01, -9.11, -4.57], ["Zr", 2.29, -6.83, -4.57], ["Zr", -4.55, -15.95, -2.28], ["Zr", -2.26, -13.67, -2.27], ["Zr", 0.01, -11.39, -2.27], ["Zr", 2.29, -9.12, -2.28], ["Zr", 4.56, -6.84, -2.27], ["Zr", -2.26, -15.94, 0.01], ["Zr", 0.03, -13.68, 0.01], ["Zr", 2.29, -11.41, 0.0], ["Zr", 4.56, -9.11, 0.0], ["Zr", -2.26, -18.24, 2.29], ["Zr", 0.01, -15.95, 2.3], ["Zr", 2.28, -13.67, 2.28], ["Zr", 4.56, -11.41, 2.28], ["Zr", -6.84, -11.39, -4.57], ["Zr", -4.54, -9.12, -4.55], ["Zr", -2.28, -6.83, -4.57], ["Zr", 0.02, -4.56, -4.57], ["Zr", -4.54, -11.39, -2.27], ["Zr", -2.27, -9.11, -2.27], ["Zr", 0.0, -6.84, -2.28], ["Zr", 2.28, -4.56, -2.29], ["Zr", -4.56, -13.67, 0.01], ["Zr", -2.27, -11.4, 0.0], ["Zr", 0.0, -9.11, 0.0], ["Zr", 2.29, -6.83, 0.01], ["Zr", -4.54, -15.95, 2.29], ["Zr", -2.27, -13.66, 2.28], ["Zr", 0.01, -11.39, 2.28], ["Zr", 2.29, -9.11, 2.28], ["Zr", 4.57, -6.84, 2.28], ["Zr", -2.27, -15.95, 4.57], ["Zr", 0.01, -13.68, 4.57], ["Zr", 2.29, -11.4, 4.58], ["Zr", 4.56, -9.13, 4.58], ["Zr", -6.83, -9.1, -2.28], ["Zr", -4.55, -6.83, -2.27], ["Zr", -2.28, -4.56, -2.28], ["Zr", 0.0, -2.28, -2.28], ["Zr", -6.83, -11.4, 0.01], ["Zr", -4.55, -9.11, 0.0], ["Zr", -2.28, -6.83, 0.0], ["Zr", 0.0, -4.56, 0.01], ["Zr", -4.55, -11.39, 2.28], ["Zr", -2.27, -9.12, 2.27], ["Zr", 0.0, -6.84, 2.29], ["Zr", 2.28, -4.56, 2.29], ["Zr", -4.55, -13.68, 4.58], ["Zr", -2.27, -11.4, 4.58], ["Zr", 0.01, -9.12, 4.57], ["Zr", -9.1, -9.11, 0.02], ["Zr", -6.83, -6.83, 0.0], ["Zr", -4.55, -4.55, 0.01], ["Zr", -2.27, -2.28, 0.0], ["Zr", 0.0, -0.02, 0.0], ["Zr", -6.83, -9.11, 2.29]]}, "run_times": ["relaxations with the learned potential PET-MAD, and not DFT, 4 runs (208 atoms): 27 to 31 s each on 4 vCPUs (AMD EPYC).", "PBEsol relaxation, in VASP, 4 runs (208 atoms): 1,804 to 4,035 s each on 32 vCPUs (AMD EPYC).", "r²SCAN single point with optical matrix elements, in VASP, 6 runs (208 atoms): 1,809 to 4,044 s each on 32 vCPUs (AMD EPYC, Intel Xeon).", "PBEsol single point with optical matrix elements, in VASP, 6 runs (208 atoms): 1,648 to 2,199 s each on 32 vCPUs (AMD EPYC, Intel Xeon).", "LDA single point with optical matrix elements, in VASP, 6 runs (208 atoms): 1,789 to 3,046 s each on 32 vCPUs (AMD EPYC, Intel Xeon)."]}